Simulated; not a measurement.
{"formula": "GeSiO4", "space_group": "I-4", "property": "point defect", "of": {"defect": "Ge vacancy"}, "method": {"name": "r²SCAN supercell at one k-point, searched from several starting structures in PBEsol, corrected for its size, and set against HSE06's band edges", "program": "VASP 6.6.1, with our DFT code for the band edges and the permittivity, and pydefect 0.10.1 for the correction"}, "notes": ["Charges from +2 to −4 were calculated, in a supercell of 48 atoms whose images lie 9.9 Å apart. There, at one mean-value k-point, away from Γ, VASP relaxed 39 defect structures with PBEsol, and then, with r²SCAN, the best at each charge that the defect held. A relaxation stops, often at its first step in the second functional, once it is predicted to gain under 4 meV more in the first or 8 meV in the second, and that gain is counted. One that runs out of steps may have up to 50 meV left. The size correction (after Kumagai and Oba) uses a static permittivity of 4.1 to 4.6 by axis.", "Each charge's spin was chosen at a k-point that splits degenerate levels, and in PBEsol unless another came close there, so a higher one may be the true one.", "The remaining notes are on the crystal's structure and ground state.", "The gap in r²SCAN is typically 20 to 30% too narrow, by our tests."], "caution": "Some of these results are doubtful; see the notes after them.", "values": {"stable_charges": null, "transition_levels": null, "formation_energy_with_fermi_level_at_valence_band_top_eV": null, "formation_energy_with_fermi_level_in_mid_gap_eV": null}, "structure": {"cell": {"a": 4.965, "c": 7.439}, "sites": [["Ge", "2a", 0, 0, 0], ["Si", "2c", 0, 0.5, 0.25], ["O", "8g", 0.1288, 0.2606, 0.1294]], "relaxed_in": "r²SCAN", "starting_structure": "a calculated one from the Alexandria database"}, "ground_state": {"method": "r²SCAN", "program": "our DFT code", "energy_above_hull_meV_per_atom": 50, "magnetic_order": "none"}, "notes_on_the_results": {"notes": ["The band edges are HSE06's, by our DFT code, 6.8 eV apart. Aligned by the mean electrostatic potential, HSE06's valence-band top lies 0.86 eV below r²SCAN's, and its conduction-band bottom 0.35 eV above r²SCAN's, whose gap is 5.60 eV with the supercell's settings. Unless it is said below, a deep level stays put while those edges move, so its depth changes by that edge's shift.", "The defect's levels aren't settled, since at a charge of +1, 0 and −2 the whole cell rearranged. Started from the same rearrangement, the perfect supercell gains nothing that matters in PBEsol, so the rearrangement is the defect's own, and reaches too far for this cell.", "The study goes on without counting those runs of the defect, so none of the numbers below is settled. As the Fermi level rises through the gap, the defect's charge goes from +2 to +1, then 0, then −1, then −2, then −3. (+2/+1) lies 0.78 eV above the valence-band top and 6.02 eV below the conduction-band bottom. (+1/0) lies 1.73 eV above the valence-band top and 5.07 eV below the conduction-band bottom. (0/−1) lies 4.07 eV above the valence-band top and 2.73 eV below the conduction-band bottom. (−1/−2) lies 5.27 eV above the valence-band top and 1.53 eV below the conduction-band bottom. (−2/−3) lies 6.10 eV above the valence-band top and 0.70 eV below the conduction-band bottom.", "At a charge of −3, with one unpaired electron and 88% of the atoms' spin on four O, its 4 nearest O (at first 1.74 Å away) move by 0.3 to 0.6 Å outwards. At a charge of −2, with two unpaired electrons and 89% of the atoms' spin on four O, its 4 nearest O (at first 1.74 Å away) move by up to 0.4 Å outwards. At a charge of −1, with one unpaired electron and 93% of the atoms' spin on two O, its 4 nearest O (at first 1.74 Å away) move by up to 0.1 Å outwards and 0.2 Å inwards, and two O have formed a bond of 1.47 Å. At a charge of 0, its 4 nearest O (at first 1.74 Å away) move about 0.15 Å inwards, and 4 atoms have between them formed 2 O–O bonds of 1.48 Å. At a charge of +1, with one unpaired electron and 91% of the atoms' spin on four O, its 4 nearest O (at first 1.74 Å away) move by up to 0.4 Å inwards, and 4 atoms have between them formed 2 O–O bonds of 1.42 Å.", "Formation energy, not settled: 8.16 eV with the Fermi level in mid-gap (5.65 eV at the valence-band top and 3.20 eV at the conduction-band bottom), under the conditions of growth that favour the defect most, with a chemical potential, counted from the element at 0 K, of −3.25 eV for Ge, in equilibrium with O₂ gas at 1000 K and 1 bar and solid GeO₂ from the Materials Project. Under the conditions that favour it least, it costs 3.25 eV more. These energies put the crystal 50 meV per atom above its competing phases of other formulas, so it is taken as level with them, which narrows the chemical potentials' range or fixes them.", "At a charge of −1 the defect can capture a hole from the valence-band top, which frees 4.07 eV. Its luminescence isn't settled, since its levels aren't, so these numbers are only for information. The atoms then move, by 6.0 amu^½ Å in mass-weighted distance, and give 2.18 eV to phonons, so the emission peaks at 1.89 eV. Of that relaxation, 0.39 eV is the correction for the cell's size, mostly for the ions' polarisation beyond it. The motion and its forces are only those within the cell. By the forces that set off that motion, the phonons' mean energy is 39 meV, and so the Huang–Rhys factor is 56. That makes the band 0.69 eV wide at half its height in the cold, and 0.86 eV at 300 K. The two states' parabolas cross 0.41 eV up, which is the classical barrier to capture without light. Any error in HSE06's gap passes into these energies.", "At a charge of +2, +1, 0 and −2 at least one starting structure didn't settle, or rearranged the whole cell, and is left out. At a charge of −2 or above, the vacancy's holes can bond the anions around it in many ways. So further starting structures brought those anions together, or moved one towards the empty site. The most promising new structures, if any, were also relaxed in r²SCAN, and count where it finds them clearly lower. A still lower one isn't ruled out. Not every starting structure settled in the search for a distortion that traps a hole at a charge of −4, so a lower state at a charge of −3 may have been missed.", "These further numbers aren't settled. States at a charge of +1, 0 and −2 aren't counted, since the whole cell rearranged. If they are counted, then by r²SCAN's own states, at +2, +1, 0, −1, −2, −3 and −4, (+1/0) lies 1.57 eV above the valence-band top, and (0/−2) lies 1.59 eV below the conduction-band bottom. The formation energy in mid-gap is then 4.90 eV, under the conditions of growth that favour the defect most. At a charge of −3 the search for a trapped hole found one that is bound by 9.02 eV, but without the hole that structure relaxes in PBEsol to 3.12 eV below the counted one at −4."], "on_the_method": {"known_error": "This sort of defect wasn't checked systematically, but donors' levels deeper than 0.1 eV were 0.4 eV from measured ones on average, and anion vacancies' 0.6 eV; formation energies were 0.5 eV off for Schottky and Frenkel pairs, nearly all in halides, and a like calculation of neutral oxygen vacancies was 0.8 eV off."}}, "run_times": {"this_property": ["Our DFT code, r²SCAN single point (6 atoms, 5×5×5 k-mesh): 6 s on 4 vCPUs (Intel Xeon).", "Our DFT code, HSE06 single point with band energies (6 atoms, 4×4×4 k-mesh, bands at 1 k-point): 7 s on 16 vCPUs (AMD EPYC).", "Our DFT code, r²SCAN single point with band energies (6 atoms, 6×6×6 k-mesh, bands at 4 k-points): 4 s on 4 vCPUs (AMD EPYC).", "Our DFT code, r²SCAN DFPT Γ-point phonons, permittivity and Born charges with their ground state (6 atoms, 5×5×5 k-mesh, further k-points of its own for the field's response): 17 s on 4 vCPUs (Intel Xeon 6975P-C).", "pydefect, finite-size charge corrections, 50 runs: 2 to 6 s each on 4 vCPUs, summing to 2.2 min.", "Its runs, timed or not, include those on the perfect crystal, and any on an element, but not those behind its hull of competing phases."]}}